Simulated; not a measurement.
{"formula": "BaAgIn2", "space_group": "Cmcm", "property": "relaxed structure and formation energy", "method": {"name": "r²SCAN", "program": "dft", "known_error": "On alloys and other crystals with few anions or none in our tests, it missed measured formation enthalpies by 0.05 eV per atom and volumes by 1.5% on average. Its competing phases and elements may have used any of our builds. Put on one zero, their energies agreed within 0.13 meV per atom in nine of ten, but about one magnetic run in fifty ended in another state."}, "notes": ["The hull is built from a list of measured and predicted phases of these elements, in the same method. Most of those were relaxed by a learned potential and then loosely by DFT, which in a few left the potential's cell as it was.", "In our tests the cohesive energies of 22 transition metals missed by 0.4 eV per atom on average, and a compound carries its elements' errors in proportion.", "The states at the Fermi level are averaged over about 0.1 eV.", "The formation energy is relative to bcc Ba, fcc Ag and tetragonal In."], "caution": "Some of these results are doubtful; see the notes after them.", "structure": {"cell": {"a": 4.606, "b": 12.651, "c": 8.064}, "sites": [["Ba", "4c", 0, 0.0481, 0.25], ["Ag", "4c", 0, 0.7715, 0.25], ["In", "8f", 0, 0.3359, 0.0584]], "relaxed_in": "r²SCAN", "before_relaxation": {"source": "a calculated one from the Alexandria database", "space_group": "P2_1/m", "cell": {"a": 4.702, "b": 8.097, "c": 6.683, "beta": 110.17}, "sites": [["Ba", "2e", 0.0571, 0.25, 0.1055], ["Ag", "2e", 0.7763, 0.25, 0.5516], ["In", "4f", 0.3399, 0.0564, 0.6815]]}}, "values": {"formation_energy_eV_per_atom": -0.445, "energy_above_hull_meV_per_atom": 46, "cohesive_energy_eV_per_atom": 2.87, "band_gap_eV": 0.0, "states_at_fermi_level_per_eV_per_atom": 0.47, "unenhanced_sommerfeld_coefficient_mJ_per_K2_per_mol_of_atoms": 1.1, "density_g_per_cm3": 6.71, "volume_Å3_per_atom": 29.37, "magnetic_order": "none", "dimensions_of_bonding": 3, "is_polar": false, "nearest_neighbours_Å": {"Ag–In": 2.83, "Ba–Ag": 3.5}, "neighbours": {"Ba": "3 Ag (1 at 3.50 and 2 at 3.65 Å), 10 In (4 at 3.69, 4 at 3.86 and 2 at 3.96 Å) and 2 Ba at 4.21 Å", "Ag": "6 In (2 at 2.83 and 4 at 2.89 Å) and 3 Ba (1 at 3.50 and 2 at 3.65 Å)", "In": "3 Ag (1 at 2.83 and 2 at 2.89 Å), 3 In (1 at 3.09 and 2 at 3.30 Å) and 5 Ba (2 at 3.69, 2 at 3.86 and 1 at 3.96 Å)"}, "lowest_mixture_of_other_formulas": [{"formula": "BaIn2", "space_group": "Imma", "share_of_atoms": 0.75, "formation_energy_eV_per_atom": -0.655, "structure_is_from": "the Materials Project"}, {"formula": "Ag", "share_of_atoms": 0.25}], "energy_above_that_mixture_meV_per_atom": 46}, "notes_on_the_results": {"notes": ["DFT reaches this structure both by itself and after a learned potential has taken the relaxation's first steps. No distortion of lower symmetry was looked for, except any that an order of spins or orbitals brings, so the crystal may be unstable against one.", "The crystal's relaxation began in space group P2_1/m with 8 atoms in the primitive cell, and ended within 0.03 Å of the higher symmetry of space group Cmcm.", "Another structure of this formula, one from Alexandria in space group P2_1/m, lies 1 meV per atom above the crystal, which counts as a tie, and has nearly the same volume.", "No moments survive from a start with parallel spins."]}, "run_times": {"relaxation_and_ground_state": ["The learned potential PET-MAD, first guess at the structure, which DFT may not use (8 atoms): 13 s on 4 vCPUs (AMD EPYC).", "r²SCAN single point, 5 runs (8 atoms): from 7 s (144 k-points, light settings) to 20 s (384 k-points) on 4 vCPUs, summing to 65 s.", "r²SCAN relaxation, 3 runs (8 atoms): from 13 s (72 k-points, 4 steps) to 2.2 min (162 k-points, 7 steps) on 4 vCPUs, summing to 3.2 min.", "r²SCAN single point with band energies (8 atoms, 240 k-points, bands at 168 k-points): 23 s on 4 vCPUs (Intel Xeon 6975P-C).", "Together these used 20 vCPU-minutes."]}}